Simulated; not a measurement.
{"formula": "Ba3Si6O12N2", "space_group": "P-3", "property": "surface energy and band edges", "of": {"face": "(1 0 -1 0)", "termination": "Si, with O at 0.30 Å beneath it as cut"}, "method": {"name": "r²SCAN on a slab, with HSE06 for the band edges that are marked so", "program": "dft", "known_error": "In our tests on ten faces, ionisation energies were on average 0.4 eV off in HSE06 and 0.8 in r²SCAN, and up to 1.1 and 1.7 too low (MgO), and seven faces' affinities 0.3 and 0.4 eV off on average, and up to 0.9 and 1.2; the surface energy is untested."}, "notes": ["The band edges are the crystal's own, and leave out the face's states in the gap.", "The cut breaks 12.3 Ba–O (2.81 to 3.21 Å) and 4.1 Si–N (1.73 Å) bonds per nm², for the two new faces together.", "The slab is bare and stoichiometric. A learned potential (PET-OMat) chose its cut and starting positions, from which r²SCAN relaxed it, with its middle held. A reconstruction may have been missed.", "The remaining notes are on the crystal's structure and ground state.", "The gap in r²SCAN is typically 20 to 30% too narrow, by our tests."], "caution": "Some of these results are doubtful; see the notes after them.", "structure": {"cell": {"a": 7.521, "c": 6.487}, "sites": [["Ba", "1a", 0, 0, 0], ["Ba", "2d", "1/3", "2/3", 0.102], ["Si", "6g", 0.1713, 0.4068, 0.6103], ["O", "6g", 0.0154, 0.3178, 0.4101], ["O", "6g", 0.0615, 0.3607, 0.8283], ["N", "2d", "1/3", "2/3", 0.5647]], "relaxed_in": "r²SCAN", "starting_structure": "a calculated one from the Materials Project", "slab": {"atoms": 69, "thickness_A": 19.5, "surface_cell": {"a": 6.49, "b": 7.52, "gamma": 90.0}}}, "values": {"surface_energy_J_per_m2": 1.35, "ionisation_energy_eV": 6.18, "electron_affinity_eV": 0.85, "ionisation_energy_hse06_eV": 6.9, "electron_affinity_hse06_eV": 0.54, "gap_at_face_eV": 3.51, "filled_surface_states_above_valence_top_eV": 0.71, "empty_surface_states_below_conduction_bottom_eV": 1.11, "tensile_surface_stress_averaged_over_directions_N_per_m": -0.2, "outer_atoms_move_out_from_slab_middle_A": {"Si": -0.43}}, "ground_state": {"method": "r²SCAN", "program": "dft", "energy_above_hull_meV_per_atom": 0, "magnetic_order": "none"}, "notes_on_the_results": {"notes": ["Those differ slightly, which adds to the error of any difference between the runs, and can by itself fail a check.", "The face's states suggest that broken Si–N bonds are left dangling, and a face that rebonds can have a far lower energy and other band edges."]}, "run_times": {"this_property": ["The learned potential PET-OMat, first guess at the structure, which DFT may not use (23 atoms): 18 s on 4 vCPUs (Intel Xeon).", "The learned potential PET-OMat, screening and relaxations of candidate slabs, 3 runs (at most 128 atoms): from 2.8 min (1 face) to 11 min (15 faces) on 16 vCPUs, summing to 18 min.", "r²SCAN relaxation in a fixed cell, 6 runs (cell with vacuum): from 21 s (46 atoms, 9 k-points, 6 steps) to 2.3 min (138 atoms, 4 k-points, 10 steps) on 16 vCPUs, summing to 7.4 min.", "r²SCAN single point, 9 runs: from 13 s (46 atoms, 24 k-points) to 66 s (138 atoms, 6 k-points, cell with vacuum) on 16 vCPUs (AMD EPYC), summing to 5.5 min.", "r²SCAN single point, 3 runs: from 22 s (23 atoms, 48 k-points) to 41 s (46 atoms, 4 k-points, cell with vacuum) on 4 vCPUs (AMD EPYC), summing to 89 s.", "r²SCAN single point with band energies, 3 runs (cell with vacuum): from 70 s (69 atoms, 12 k-points, bands at 20 k-points) to 2.8 min (138 atoms, 6 k-points, bands at 17 k-points) on 16 vCPUs (AMD EPYC), summing to 6.8 min.", "r²SCAN single point with band energies, 2 runs (23 atoms, bands at 1 k-point): 10 s (18 k-points) and 11 s (36 k-points) on 4 vCPUs (AMD EPYC).", "HSE06 single point with band energies (23 atoms, 18 k-points, bands at 1 k-point): 18 s on 16 vCPUs (AMD EPYC).", "HSE06 single point (92 atoms, 4 k-points, cell with vacuum): 3.0 min on 16 vCPUs (AMD EPYC).", "HSE06 single point, 2 runs (cell with vacuum): 8.9 min (46 atoms, 4 k-points) and 27 min (92 atoms, 2 k-points) on 16 vCPUs (AMD EPYC).", "Together these used 21 vCPU-hours.", "These runs were for 3 cuts of its faces together."]}}